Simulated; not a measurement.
{"formula": "Mg2Sn2As3P", "space_group": "C2", "property": "point defect", "of": {"defect": "Al on Mg's site"}, "method": {"name": "r²SCAN+rVV10 supercell at one k-point, searched from several starting structures in PBEsol, corrected for its size, and set against HSE06's band edges", "program": "VASP 6.6.1, with our DFT code for the band edges and the permittivity, and pydefect 0.10.1 for the correction", "known_error": "Twenty donors' levels were 0.15 eV from measured ones on average, but the seven deeper than 0.1 eV were 0.4 off and the worst 1.4; formation energies were 0.5 eV off for Schottky and Frenkel pairs, nearly all in halides, and a like calculation of neutral oxygen vacancies was 0.8 eV off."}, "notes": ["Charges from +1 to −1 were calculated, in a supercell of 48 atoms whose images lie 11.2 Å apart. There, at one mean-value k-point, away from Γ, VASP relaxed eleven defect structures with PBEsol, and then, with r²SCAN+rVV10, the best at each charge that the defect held. A relaxation stops, often at its first step in the second functional, once it is predicted to gain under 4 meV more in the first or 8 meV in the second, and that gain is counted. One that runs out of steps may have up to 50 meV left. The size correction (after Kumagai and Oba) uses a static permittivity of 11.3 to 12.2 by axis.", "Only the nearest neighbours are listed, so longer bonds may be left out.", "The remaining notes are on the crystal's structure and ground state.", "The gap in r²SCAN+rVV10 is typically 20 to 30% too narrow, by our tests."], "caution": "Some of these results are doubtful; see the notes after them.", "structure": {"cell": {"a": 13.186, "b": 6.044, "c": 6.004, "beta": 116.86}, "sites": [["Mg", "4c", 0.121, 0, 0.8629], ["Sn", "4c", 0.1242, 0.5105, 0.3777], ["As", "2a", 0, 0.2578, 0], ["As", "4c", 0.2502, 0.2579, 0.7533], ["P", "2b", 0, 0.7493, 0.5]], "relaxed_in": "r²SCAN+rVV10", "starting_structure": "a calculated one from the Open Quantum Materials Database"}, "values": {"host_band_gap_eV": 1.49, "stable_charges": [1, 0], "transition_levels": [{"charges": "+1/0", "above_valence_band_eV": 1.47, "below_conduction_band_eV": 0.01, "kind": "shallow donor"}], "formation_energy_with_fermi_level_at_valence_band_top_eV": {"+1": -0.4, "0": 1.07}, "formation_energy_with_fermi_level_in_mid_gap_eV": 0.34, "growth_for_these_energies": {"favours_the_defect": "most", "chemical_potentials_from_elements_at_0_K_eV": {"Al": -1.27, "Mg": -1.23}, "in_equilibrium_with": ["solid Mg₃P₂ from the Materials Project", "solid MgP₄ from the Materials Project", "solid AlP from the Materials Project"]}}, "ground_state": {"method": "r²SCAN+rVV10", "program": "our DFT code", "energy_above_hull_meV_per_atom": 2, "magnetic_order": "none"}, "notes_on_the_results": {"notes": ["Aligned by the mean electrostatic potential, HSE06's valence-band top lies 0.20 eV below r²SCAN+rVV10's, and its conduction-band bottom 0.11 eV above r²SCAN+rVV10's, whose gap is 1.17 eV with the supercell's settings. These values leave out spin–orbit coupling, which narrows the ground state's gap by 0.05 eV. Unless it is said below, a deep level stays put while those edges move, so its depth changes by that edge's shift.", "The level (+1/0) is shallow: no deeper state of its electron was found by a search that began in PBEsol, and a hydrogen-like model with a calculated band mass of 0.13 free-electron masses binds it by roughly 0.013 eV.", "At a charge of +1, it has 1 P at 2.42 Å and 3 As at 2.50 Å, where Mg had 1 P at 2.54 Å and 3 As at 2.61 Å.", "These energies put the crystal 2 meV per atom above its competing phases of other formulas, which is within the functional's error, so it is taken as level with them, which narrows the chemical potentials' range or fixes them.", "At a charge of −1 the extra electrons spread widely from each of the search's usual starting structures that settled in PBEsol, whose conduction band lies too low. So four distorted starting structures were relaxed again at a k-point where that band lies 0.12 eV higher. The lowest structure that kept those electrons localised gave no such state back at the usual k-point, with its atoms held. A DX centre isn't ruled out.", "With the Fermi level at the valence-band top, the formation energy is 3.44 eV at a charge of −1. By these runs that charge is never stable, and in a larger cell the defect may not keep it.", "With the Fermi level less than 0.40 eV above the valence-band top its energy is below zero, so it would form until it had pushed the Fermi level back."]}, "run_times": {"this_property": ["Our DFT code, r²SCAN single point, 2 runs (8 atoms): 10 s (50 k-points) and 17 s (200 k-points) on 4 vCPUs (AMD EPYC).", "Our DFT code, r²SCAN single point with band energies, 3 runs (8 atoms): from 8 s (50 k-points, bands at 5 k-points) to 20 s (50 k-points, bands at 106 k-points) on 4 vCPUs (AMD EPYC), summing to 47 s.", "Our DFT code, HSE06 single point with band energies (8 atoms, 75 k-points, bands at 3 k-points): 2.0 min on 16 vCPUs (AMD EPYC).", "Our DFT code, r²SCAN DFPT Γ-point phonons, permittivity and Born charges with their ground state (8 atoms, 120 k-points, 8×8×8 k-mesh for the density and further k-points of its own for the field's response): 2.8 min on 16 vCPUs (AMD EPYC).", "pydefect, finite-size charge corrections, 17 runs: 2 to 4 s each on 4 vCPUs (AMD EPYC), summing to 50 s.", "Its runs, timed or not, include those on the perfect crystal, and any on an element, but not those behind its hull of competing phases."]}}